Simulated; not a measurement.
{"step": "CH3* → CH2* + H*", "covered_by": "CH3*, 14 in the cell, or 10.3 a nm²", "face": "C54-TiSi₂(111)", "about": "Part of a network of reactions for the thermal atomic layer deposition of TiSi2 on itself. The slab was cut from the crystal at rev-vdW-DF2's lattice (a = 4.805, b = 8.267, c = 8.541 Å), and is 6.9 Å thick, with its lowest 42% of atoms held and Si outermost. In rev-vdW-DF2 it had the lowest surface energy of 26 endings of 9 low-index faces that aren't polar, each in its smallest cell, at chemical potentials midway between those of the film's equilibria with its two neighbouring solids. In rev-vdW-DF2's tests of this slab with Cl, CO and an adatom, a finer k-mesh than the energies' moved an energy of adsorption by up to 0.01 eV (1.1%), a wider cell (where the site was the same) by 0.006 eV (0.5%), and more held layers by 0.04 eV (3.5%), where the percentages are of those energies' mean size. The film is taken to be this form of the crystal, though it may grow in another, or be amorphous.", "method": "Plane-wave PAW DFT in our DFT code. rev-vdW-DF2 made the structures and vibrations, from starts that learned potentials proposed, and r²SCAN+rVV10, optB88-vdW and RPBE are single points on those structures. optB88-vdW is close kin to rev-vdW-DF2, so their agreement shows little. RPBE has no dispersion, so it binds large fragments too weakly, to the slab and to each other. A star marks what is adsorbed. Energies are electronic, with no zero-point energy unless they say so. PET-MAD ran with D3 dispersion. The slab is Ti24Si48, with its lowest 30 atoms held, in a cell of 1.36 nm² by 25 Å, with a dipole correction. Its k-mesh is 2×2 shifted for structures and 3×3 for energies, which are extrapolated from a Gaussian smearing of 0.2 eV. Each energy had a search for lower electronic states. rev-vdW-DF2's also tested for a magnet, and the other methods have spin only where it found one. In a bond or a structure the slab's atoms are marked (s) and the layer's (l), and z is from the slab's highest atom under the layer alone. Atoms count as bonded within 1.22 times the sum of their covalent radii plus 0.1 Å, and hollows of different stacking aren't told apart. Wavenumbers are with the slab held still, so by the reduced mass the stretch of a bond to one of its atoms is too low, by up to about half where that atom is much the lighter. The layer is held still too, so the stretch of a heavy atom's bond to one of its light atoms can be several times too low. The layer's copies are spectators, and whatever the equation names is added to them. Every structure has that same count, which stay whole on the slab but are arranged anew, and its energy is taken against the layer alone, as its own search arranged it, which needn't be the lowest way. What is added can squeeze the spectators into the rest of a small cell, which can cost more than on a wide face at this coverage. Only a metal atom that is added, bare or in a complex, may bond to spectators, and not if one of its ligands is their like. Any other bond to one counts as another species, and so as another step. Whether such a layer would form, or last at a process's temperature, isn't tested here. Each reactant and product is at its lowest found, in a cell of its own with the whole layer.", "the_layer_alone_in_rev-vdW-DF2": {"copies_by_their_bonds": {"C to 1 Si": 9, "C to 1 Si and 1 Ti; H to 1 Ti": 3, "C to 1 Si and 1 Ti": 1, "C to 1 Si and 2 Ti; H to 1 Ti (×2)": 1}, "it_rebuilds_the_face": "It moves atoms of the slab by up to about 1.6 Å."}, "search": "The learned potential PET-MAD began 18 scans and 40 guesses with the bonds half made, tried tops in 112 further arrangements of the spectators, and refined the lowest. DFT tried 2 of its lowest paths, and a lower one may exist. Moves between sites, of the spectators too, are taken to be faster than the step.", "known_errors": ["Against 15 barriers of small molecules on Ru, Rh, Ir and NiAl, derived from measurements (three are those of functionals that match molecular beams, one of them RPBE), the mean absolute error was 0.41 eV (46% of the mean size) in rev-vdW-DF2, 0.50 (55%) in r²SCAN+rVV10, 0.35 (39%) in optB88-vdW and 0.16 (18%) in RPBE. On average rev-vdW-DF2 put the 7 from the gas 0.56 eV (77%) too low, the 5 splittings on the surface 0.29 eV (31%) too low and the 3 recombinations 0.28 eV (22%) too high. In rev-vdW-DF2, 29 differences between them of over 0.2 eV (0.87 on average) were 58% off, and 86% had the right sign. So rev-vdW-DF2 missed our pass mark (0.2 eV and 25%, with differences under 50% off and 85% right in sign). RPBE met it. Trends between faces are barely tested. No measured case had a halogen, a precursor or a large ligand, or was on Mo or a silicide.", "That check is of clean faces. Among spectators only two values were checked, water's binding among O on Ru and CO's barrier to burning among O on Rh (with 0.44 of a layer, against the measured 0.5), and the mean absolute error was 0.18 eV (20% of the mean size) in rev-vdW-DF2, 0.33 (37%) in r²SCAN+rVV10, 0.18 (21%) in optB88-vdW and 0.27 (30%) in RPBE. These are too few for a pass.", "A lower arrangement may exist. A fragment that is no step's reactant has seldom had such a start.", "Of 161 random states and tops on covered faces, a search twice as long from another seed found one lower by over 0.1 eV for 29 (18%), by 1.12 eV at most, and only a higher one for 25. It found one for 1 of the 2 that had none.", "In 14 random cases with no spin in the narrower cells, VASP's r²SCAN+rVV10 gave the saddles' heights over their two ends within 0.008 eV of this program's on average (1.0% of their mean size), and 0.04 eV at worst."], "outcome": "The top is a saddle that was converged on DFT's forces, with a negative curvature along its mode. DFT relaxations from its two sides gave the structures before and after it. Those could stop at 0.05 eV/Å, so either may be a shelf and no true minimum.", "top_above_the_reactants_eV": {"covered": {"rev-vdW-DF2": 0.91, "r²SCAN+rVV10": 0.97, "optB88-vdW": 0.95, "RPBE": 0.95, "range": "0.06 eV, 6% of their mean size (0.06 eV without RPBE)"}, "clean": {"rev-vdW-DF2": 0.87, "r²SCAN+rVV10": 0.9, "optB88-vdW": 0.91, "RPBE": 0.96}}, "top_above_the_products_eV": {"covered": {"rev-vdW-DF2": 1.0, "r²SCAN+rVV10": 1.05, "optB88-vdW": 1.1, "RPBE": 1.2, "range": "0.20 eV, 18% of their mean size (0.10 eV without RPBE)"}, "clean": {"rev-vdW-DF2": 0.54, "r²SCAN+rVV10": 0.52, "optB88-vdW": 0.56, "RPBE": 0.41}}, "reaction_energy_eV": {"covered": {"r²SCAN+rVV10": -0.08, "optB88-vdW": -0.14, "RPBE": -0.25, "signs": "agree"}, "clean": {"rev-vdW-DF2": 0.33, "r²SCAN+rVV10": 0.39, "optB88-vdW": 0.35, "RPBE": 0.55}}, "rise_of_the_top_from_the_clean_face_eV": {"r²SCAN+rVV10": 0.87, "optB88-vdW": 0.83, "RPBE": 1.28, "signs": "agree"}, "rates": {"about": "By transition-state theory, at kT/h over the highest in free energy of the top and the two sides, with no tunnelling, diffusion or count of equivalent paths. Where two fragments meet, a constant is per site, and is to be multiplied by both coverages. The adsorbate's atoms vibrate harmonically on a rigid slab, with imaginary modes and those under 50 cm⁻¹ raised to that, which understates the entropy of what is loosely bound. They leave out the layer's own vibrations and the entropy of its arrangements.", "°C": [200, 300, 400], "forward": {"rev-vdW-DF2_zero_point_change_to_the_top_eV": -0.12, "rev-vdW-DF2_prefactor_over_the_top_at_300_°C_per_s": "8.6e+12", "log10_rate_constant_per_s": {"rev-vdW-DF2": [4.5, 6.0, 7.1], "r²SCAN+rVV10": [3.8, 5.4, 6.6], "optB88-vdW": [4.0, 5.6, 6.7], "RPBE": [4.1, 5.7, 6.8], "range": [0.7, 0.6, 0.5], "range_without_RPBE": [0.7, 0.6, 0.5]}}, "backward": {"rev-vdW-DF2_zero_point_change_to_the_top_eV": -0.04, "rev-vdW-DF2_prefactor_over_the_top_at_300_°C_per_s": "1.8e+13", "log10_rate_constant_per_s": {"rev-vdW-DF2": [2.9, 4.8, 6.1], "r²SCAN+rVV10": [2.4, 4.4, 5.7], "optB88-vdW": [1.9, 4.0, 5.4], "RPBE": [0.8, 3.1, 4.6], "range": [2.1, 1.7, 1.5], "range_without_RPBE": [1.0, 0.8, 0.7]}}}, "in_rev-vdW-DF2": {"apart": {"CH3*": "C to 1 Si and 1 Ti; H to 1 Ti", "CH2*": "C to 2 Si and 1 Ti; H to 1 Ti", "H*": "H to 1 Si and 1 Ti"}, "along_the_path": {"before": {"eV_against_the_top_on_the_structures_mesh": -0.92, "parting_C1–H2_Å": 1.12, "bonded": "C to 1 Si and 1 Ti"}, "top": {"eV_against_the_top_on_the_structures_mesh": 0.0, "parting_C1–H2_Å": 1.73, "bonded": "C to 1 Si and 1 Ti; H to 1 Si and 1 Ti"}, "after": {"eV_against_the_top_on_the_structures_mesh": -0.65, "parting_C1–H2_Å": 2.43, "bonded": "C to 2 Si and 1 Ti; H to 1 Si and 1 Ti"}}, "at_the_top": {"bonds_to_the_slab_Å": {"C1–Si(s)": [1.86], "C1–Ti(s)": [2.36], "H2–Si(s)": [1.6], "H2–Ti(s)": [1.76]}, "own_bonds_Å": {"C1–H3": 1.1, "C1–H4": 1.09}, "bader_charge_e": -1.51, "bader_charges_e": {"C1": -0.97, "H2": -0.53, "H3": -0.02, "H4": 0.0}, "work_function_eV": {"the_layer_alone": 3.69, "with_it": 3.67}, "wavenumbers_cm-1": "494i 233 341 589 680 703 811 1333 1451 1669 2909 3101", "to_the_nearest_spectators_Å": ["H4–H(l) 1.88", "H2–H(l) 2.07", "H4–H(l) 2.11"], "structure_Å": "C1 0.00 0.00 0.41; H2 -1.68 -0.05 -0.01; H3 -0.42 -0.73 1.13; H4 0.64 0.68 0.96; Ti(s) -1.20 0.92 -1.40; Si(s) 0.75 -0.73 -1.12; Si(s) -3.25 0.23 -0.13; H(l) 0.27 2.01 2.25; H(l) -1.28 -2.05 -0.33; H(l) 2.14 1.35 2.30"}}, "doubts": ["Some of these results are doubtful; see the notes after them."], "notes_on_the_results": {"doubts": ["CH3*, with the layer, moves an atom of the slab by about 2.06 Å, so it doesn't simply lie on the face as that was cut.", "CH2*, with the layer, moves an atom of the slab by about 1.94 Å, so it doesn't simply lie on the face as that was cut.", "In rev-vdW-DF2 1 of 4 starts of CH2* didn't stay as they were. The lowest of those moved an atom of the surface by 2.2 Å, 0.10 eV above the given state.", "H*, with the layer, moves an atom of the slab by about 1.65 Å, so it doesn't simply lie on the face as that was cut.", "The top, with the layer, moves an atom of the slab by about 2.08 Å, so it doesn't simply lie on the face as that was cut.", "The top is taken against the reactant's rearranged layer too."]}, "run_times": ["a search for a fragment's layers with the learned potential PET-MAD (168 atoms): 6,295 s on 16 vCPUs (AMD EPYC).", "anneals by molecular dynamics, and relaxations with a learned potential, and not DFT (128 atoms): 128 s on one shared H100.", "relaxations with a learned potential, and not DFT (128 atoms): 2 s on one shared H100.", "rev-vdW-DF2 relaxation of a slab in our DFT code, 5 runs (128 atoms): 101 to 223 s each on 16 vCPUs (AMD EPYC, Intel Xeon).", "rev-vdW-DF2 single point on a slab in our DFT code, with a search for lower electronic states, 6 runs (128 to 132 atoms): 22 to 756 s each on 16 vCPUs (AMD EPYC, Intel Xeon).", "a search for a fragment's poses with the learned potential PET-MAD (76 atoms): 107 s on 16 vCPUs (AMD EPYC).", "a search for a step's saddles with the learned potential PET-MAD, 2 runs (76 to 132 atoms): 769 to 3,353 s each on 16 vCPUs (AMD EPYC).", "a search for a fragment's poses among spectators with the learned potential PET-MAD (132 atoms): 1,586 s on 16 vCPUs (AMD EPYC).", "rev-vdW-DF2 search for a saddle and its ends in our DFT code, with the learned potential PET-MAD choosing the steps (132 atoms): 627 s on 16 vCPUs (AMD EPYC).", "r²SCAN+rVV10 single point on a slab in our DFT code, with a search for lower electronic states, 3 runs (128 to 132 atoms): 147 to 370 s each on 16 vCPUs (AMD EPYC, Intel Xeon).", "optB88-vdW single point on a slab in our DFT code, with a search for lower electronic states, 3 runs (128 to 132 atoms): 48 to 80 s each on 16 vCPUs (AMD EPYC, Intel Xeon).", "RPBE single point on a slab in our DFT code, with a search for lower electronic states, 3 runs (128 to 132 atoms): 44 to 47 s each on 16 vCPUs (AMD EPYC, Intel Xeon).", "rev-vdW-DF2 force constants of an adsorbate by finite differences in our DFT code (132 atoms): 385 s on 16 vCPUs (Intel Xeon)."]}